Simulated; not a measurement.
{"formula": "ZrCoSn", "space_group": "P-62m", "property": "magnetic ordering temperature, exchange couplings and magnons", "method": {"name": "r²SCAN linear response, with a classical Monte Carlo", "program": "The DFT code and UppASD 6.0.2"}, "notes": ["These values belong to the calculated collinear order, which may well not be the real one, and another order would have others.", "The spins are turned slightly, with all the electrons free to relax, and the energy is mapped on E = −Σ J e·e over pairs of unit vectors, so a positive J favours parallel spins.", "The Curie–Weiss temperature is much rougher than an ordering temperature, and can have the wrong sign where couplings compete.", "A coupling's neighbours are the number of such pairs that an atom of its first site has, on average.", "An element's sites are numbered as they come in the structure.", "The values leave out spin–orbit coupling.", "The remaining notes are on the crystal's structure and ground state.", "r²SCAN puts the magnetic metals Cr, Fe and Co too low in energy beside many of their compounds, so one that has been made can seem unstable, most of all where that element is among its competing phases.", "r²SCAN can give a metal moments that are too large, or that the real one lacks, and can choose the wrong order."], "caution": "Some of these results are doubtful; see the notes after them.", "structure": {"cell": {"a": 7.137, "c": 3.598}, "sites": [["Zr", "3f", 0.3945, 0, 0], ["Co", "1a", 0, 0, 0], ["Co", "2d", "1/3", "2/3", 0.5], ["Sn", "3g", 0.736, 0, 0.5]], "relaxed_in": "r²SCAN", "starting_structure": "a guess, made by putting other elements into another crystal's structure, and relaxing or resizing it with learned potentials"}, "values": {"neel_temperature_K": 355, "mean_field_temperature_K": 520, "curie_weiss_temperature_K": -225, "model_keeps_the_order": true, "magnon_bandwidth_meV": 482, "fastest_magnon_speed_km_per_s": 95, "mean_spins_with_what_they_induce_μB": {"Co2": 0.85}, "chief_couplings": [{"pair": "Co2–Co2", "distance_Å": 3.6, "neighbours": 2, "spins": "parallel", "J_meV": 29.2}, {"pair": "Co2–Co2", "distance_Å": 4.12, "neighbours": 3, "spins": "opposed", "J_meV": -15.5}, {"pair": "Co2–Co2", "distance_Å": 5.47, "neighbours": 6, "spins": "opposed", "J_meV": -7.8}, {"pair": "Co2–Co2", "distance_Å": 7.14, "neighbours": 6, "spins": "parallel", "J_meV": -1.0}, {"pair": "Co2–Co2", "distance_Å": 7.2, "neighbours": 2, "spins": "parallel", "J_meV": -5.8}, {"pair": "Co2–Co2", "distance_Å": 7.99, "neighbours": 12, "spins": "parallel", "J_meV": -0.23}]}, "ground_state": {"method": "r²SCAN", "program": "dft", "energy_above_hull_meV_per_atom": 20, "magnetic_order": "antiferromagnetic"}, "notes_on_the_results": {"notes": ["In this calculation it is a metal.", "All of one atom's couplings add up to: Co2 +134 meV. In such a sum each counts as positive where it favours this order. The model fades them out between 12 and 24 Å, and each sum is of the faded ones, though the chief couplings are given whole. In the model, parallel spins lie 96 meV per spin above this order, with the structure held.", "In the model this order is stable against every small turn, so no spiral, canting or other order lies lower.", "Moments this small change their size as they turn, which the model leaves out, so the temperatures may be wrong by a factor of two or more.", "The magnons are from linear spin-wave theory without anisotropy. The higher magnons would be broadened by the electrons' spin flips. The model holds these small moments at a fixed size, so its magnons may be far off.", "The response is on a k-mesh of 343 points, with a smearing of 0.1 eV.", "A metal's distant couplings converge slowly. In our test on 142 metals of up to 16 atoms, by the force theorem, a k-mesh 1.5 times as fine, with the couplings faded out by 36 Å, changed the mean-field temperature by a median 1%. It changed those stiffnesses and magnon speeds that we would give as values by a median 3%, and one in ten by over 14%, and it reversed the order's stability against small turns in 9 of the metals.", "The remaining notes are on the crystal's structure and ground state.", "The crystal's relaxation began in space group P-62c with 18 atoms in the primitive cell, and ended within 0.03 Å of the higher symmetry of space group P-62m."]}, "run_times": {"this_property": ["r²SCAN single point (18 atoms, 4×4×4 k-mesh, spin-polarised, light settings): 38 s on 4 vCPUs (Intel Xeon).", "r²SCAN single point with exchange couplings (18 atoms, 7×7×7 k-mesh, spin-polarised): 14 min on 16 vCPUs (Intel Xeon).", "UppASD, classical Heisenberg Monte Carlo temperature scan with the model's ground state and spin waves (4 spins and 1,464 couplings per cell, supercells of some thousands of spins): 5.2 min on 2 vCPUs (AMD EPYC).", "Together these used 3.8 vCPU-hours."]}}